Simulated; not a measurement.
{"title": "Diffusion of Mo through Zr, by vacancies", "series": ["Guests in Zr, on the host's site", "Mo in elemental metals, on the host's site"], "method": "Plane-wave PAW DFT in our DFT code, in a neutral periodic cell of the ideal crystal, of fixed size, at 0 K, with no zero-point energy or spin–orbit coupling. The learned potential PET-MAD-S 1.6 proposed starting structures, and gives none of the values. r²SCAN relaxed them with quicker settings: a 2×2×2 k-mesh, a smearing of 0.2 eV, coarser grids, larger cores for a host's late metals, and plane waves that fade out around 390 eV. r²SCAN's energies are single points at those structures, on a 5×5×4 mesh (interpolated from a coarser one) with that cutoff at 450 eV and a search for lower electronic and magnetic states, and are extrapolated from a smearing of 0.1 eV to none. PBEsol, RPBE and optB86b-vdW gave single points on the coarse mesh, with spin only where r²SCAN has moments and with those structures stretched to each one's own lattice, and take r²SCAN's correction for the mesh.", "search": "The potential found 12 forms and tried 85 paths between them. r²SCAN then made 17 relaxations, screened the saddles that could matter by single points, and made 15 climbing-image elastic bands, from bent starts. No saddle's vibrations were calculated. The search allows one vacancy, within 5.8 Å of the guest, and at most one host atom on a wrong site, so it leaves out clusters of vacancies. This is diffusion through the perfect lattice, while in a real film grain boundaries are often much faster.", "definitions": "The migration barrier is the highest saddle of the lowest path found on which the guest can travel without end, over the defect's lowest form. The pair has to travel as a whole, so the vacancy must also get round the guest, or leave it and come back. A binding energy is positive where the two attract. The activation energies are the highest saddle over the lone guest on its site, with and without the cost of making the vacancy, and hold at low temperature while few guests are paired. But where a vacancy costs less than the binding energy, most guests on these sites are paired in equilibrium, so the one with equilibrium vacancies counts from the pair, and equals the migration barrier. Clusters aren't allowed for. A guest that prefers another sort of site has to pay that difference too. A removed host atom joins the host. A relaxation volume is by how much the defect would swell the crystal at a fixed shape (which the bulk modulus also assumes), and directions are on the conventional cell's three axes.", "known_errors": "Against measurements, the main method's activation energies were 7% off on average (0.23 eV, and at worst 32% too low, for Pt in Pt) for self-diffusion in 9 metals, and 6% off on average (0.22 eV, and at worst 17% too high, for Al in Zr) for 14 solutes in Ni, W, Ti and Zr. Differences between guests in one host were off by 0.28 eV, which is 74% of their mean size, and 10 of the 11 over 0.3 eV had the right sign. That misses our mark for the differences. The barrier wasn't checked apart from the other terms. In tests, a final mesh 1.6 times as dense moved 9 barriers by 0.01 eV on average (0.4% of their size, and 0.03 eV at most), and 21 vacancies' formation energies by 0.03 eV on average (1.4% of their size, and 0.13 eV at most). Cells of twice the size moved 14 barriers by 0.09 eV on average (3.0% of their size, and 0.39 eV at most), and 12 vacancies' formation energies by 0.07 eV on average (2.3% of their size, and 0.29 eV at most). VASP in our DFT code's place moved 7 barriers by 0.01 eV on average (0.3% of their size, and 0.02 eV at most), and 4 vacancies' formation energies by 0.01 eV on average (0.3% of their size, and 0.02 eV at most). The search can miss a lower path or form. Of 53 routes that a test searched again, twice as hard and with other potentials, 4 ended with a saddle or a resting form over 0.1 eV lower, and 2 with one that much higher, by up to 23% of the barrier. Binding energies are less sure in proportion. The denser mesh moved 7 of them by 0.03 eV on average (9% of their size, and 0.06 eV at most), and the larger cells moved 10 by 0.04 eV (10%, and 0.14 eV at most).", "doubts": ["Some of these results are doubtful; see the notes after them."], "host": {"name": "Zr", "structure": "hexagonal close-packed", "space_group": "P6_3/mmc (194)", "r²SCAN lattice constants, Å": [3.245, 3.245, 5.155], "r²SCAN bulk modulus, GPa": 95, "supercell": "96 sites, at least 12.98 Å from their images"}, "values": {"migration barrier, eV": {"r²SCAN": 0.67, "PBEsol": 0.63, "RPBE": 0.6, "optB86b-vdW": 0.61}, "vacancy's formation energy, eV": {"r²SCAN": 2.29, "PBEsol": 2.18, "RPBE": 2.05, "optB86b-vdW": 2.17}, "activation energy with equilibrium vacancies, eV": {"r²SCAN": 2.77, "PBEsol": 2.6, "RPBE": 2.49, "optB86b-vdW": 2.59}, "binding energy of the lowest pair, eV": {"r²SCAN": 0.2, "PBEsol": 0.2, "RPBE": 0.16, "optB86b-vdW": 0.19}, "activation energy at a fixed concentration of vacancies, eV": {"r²SCAN": 0.48, "PBEsol": 0.43, "RPBE": 0.43, "optB86b-vdW": 0.42}, "r²SCAN binding energy of a pair 5.59 Å apart, partly with the quicker settings, eV": -0.01, "the path's highest hop that moves the guest": {"in which": "the guest moves 3.65 Å", "its top over the lowest pair, eV": {"r²SCAN": 0.67, "PBEsol": 0.63, "RPBE": 0.6, "optB86b-vdW": 0.61}}, "directions": "That barrier is for travel within the (0 0 1) plane or any equivalent. A vacancy that goes further than 5.8 Å from the guest wasn't tried, and might open more directions at that barrier.", "migration barrier in all three dimensions (an upper bound), eV": {"r²SCAN": 0.79, "PBEsol": 0.77, "RPBE": 0.7, "optB86b-vdW": 0.74}, "agreement": "r²SCAN, PBEsol, RPBE and optB86b-vdW put the migration barrier from 0.60 to 0.67 eV, a spread of 10% of r²SCAN's value."}, "rates": {"about": "Each is log₁₀ of a rate in s⁻¹, as ν exp(−E/kT) with that functional's energy. ν is 1.6 THz, the frequency in a sine-shaped well of the limiting hop's r²SCAN height, length and mass. That leaves out the entropy and the number of equivalent hops, which can add two or more decades, and an error of 0.1 eV is 0.75 decades at 400 °C.", "one pair's passages over the highest saddle": {"100 °C": {"r²SCAN": 3.1, "PBEsol": 3.8, "RPBE": 4.1, "optB86b-vdW": 4.0}, "400 °C": {"r²SCAN": 7.2, "PBEsol": 7.5, "RPBE": 7.7, "optB86b-vdW": 7.6}, "800 °C": {"r²SCAN": 9.0, "PBEsol": 9.3, "RPBE": 9.4, "optB86b-vdW": 9.3}}, "one guest atom's, with equilibrium vacancies": {"100 °C": {"r²SCAN": -25.2, "PBEsol": -23.0, "RPBE": -21.4, "optB86b-vdW": -22.7}, "400 °C": {"r²SCAN": -8.5, "PBEsol": -7.3, "RPBE": -6.4, "optB86b-vdW": -7.2}, "800 °C": {"r²SCAN": -0.8, "PBEsol": -0.0, "RPBE": 0.5, "optB86b-vdW": 0.1}}}, "the lowest form, in r²SCAN": {"form": "The guest is on a site of Zr, 0.48 Å from its centre. Empty site: Zr (3.5 Å from the guest).", "guest's nearest atoms' distances, Å": {"Zr": [2.88, 2.88, 2.94, 2.94, 2.94, 2.94, 3.35, 3.35, 3.36, 3.36, 3.36]}, "guest's moment, μB": 0.0, "relaxation volume, Å³": -20.9, "atoms around the guest (x y z from it, Å)": "Zr -2.86 -0.24 0.06; Zr -1.22 2.60 0.06; Zr -1.00 -1.27 2.46; Zr 0.60 1.51 2.45; Zr -1.14 -1.17 -2.45; Zr 0.45 1.58 -2.45; Zr -1.24 -3.11 0.01; Zr 3.34 -0.14 0.19; Zr 2.07 2.64 0.01; Zr 1.80 -2.83 0.19; Zr 2.01 -1.16 -2.43"}, "the highest saddle, in r²SCAN": {"on a hop in which": "the guest moves 3.65 Å", "guest's nearest atoms' distances, Å": {"Zr": [2.59, 2.94, 2.94, 2.95, 2.97, 3.27]}, "guest's moment, μB": 0.0, "relaxation volume, Å³": -20.5, "atoms around the guest (x y z from it, Å)": "Zr -1.91 -1.75 -0.01; Zr -1.64 0.22 2.43; Zr -1.64 0.22 -2.44; Zr 1.55 0.20 2.51; Zr 1.55 0.21 -2.52; Zr 3.07 1.13 -0.01; Zr -3.33 1.18 -0.01; Zr -0.09 -2.58 2.48"}, "path": {"about": "Energies here are r²SCAN's with the quicker settings, over form A, which is the lowest with the final ones. These hops can be repeated without end, and each round advances the guest by 3.24 Å along [1 1 0] on average.", "forms": {"A": {"energy, eV": 0.0, "form": "The guest is on a site of Zr, 0.48 Å from its centre. Empty site: Zr (3.5 Å from the guest)."}, "B": {"energy, eV": 0.03, "form": "The guest is on a site of Zr, 0.33 Å from its centre. Empty site: Zr (3.5 Å from the guest)."}, "C": {"energy, eV": 0.0, "form": "The guest is on a site of Zr, 0.34 Å from its centre. Empty site: Zr (3.4 Å from the guest)."}, "D": {"energy, eV": 0.1, "form": "The guest is on a site of Zr, 0.43 Å from its centre. Empty or shared sites: Zr (3.4 Å from the guest), Zr (3.7 Å from the guest). An atom of Zr lies off the sites, 2.57 Å from the guest."}}, "hops": [{"from": "A", "to": "B", "in which": "an atom of Zr moves 2.74 Å", "top, eV": 0.2}, {"from": "B", "to": "C", "in which": "the guest moves 3.65 Å", "top, eV": 0.69}, {"from": "C", "to": "D", "in which": "an atom of Zr moves 1.45 Å", "top, eV": 0.16}, {"from": "D", "to": "D", "in which": "the guest moves 0.62 Å", "top, eV": 0.11}, {"from": "D", "to": "C", "in which": "an atom of Zr moves 1.45 Å", "top, eV": 0.16}, {"from": "C", "to": "B", "in which": "the guest moves 3.65 Å", "top, eV": 0.69}, {"from": "B", "to": "A", "in which": "an atom of Zr moves 2.74 Å", "top, eV": 0.2}]}, "notes_on_the_results": {"doubts": ["The search stopped with hops still untried that might give a lower path."]}, "run_times": ["r²SCAN relaxation of the perfect supercell, in our DFT code (96 atoms): 91 s on 16 vCPUs (AMD EPYC).", "r²SCAN single points at the full cutoff, on the fine mesh with a search for lower electronic states, and on the coarse mesh, in our DFT code, 7 runs (95 to 96 atoms): 769 to 2,525 s each on 16 vCPUs (AMD EPYC, AMD EPYC 9755, Intel Xeon).", "single points in PBEsol, RPBE, optB86b-vdW, in our DFT code, 4 runs (95 to 96 atoms): 165 to 2,070 s each on 8 vCPUs (AMD EPYC, AMD EPYC 9755).", "relaxations of a reference crystal or molecule in each functional, in our DFT code, 4 runs (1 to 2 atoms): 5 to 15 s each on 8 vCPUs (AMD EPYC).", "a search for forms and paths with the learned potential PET-MAD-S 1.6, which only proposes structures (95 atoms): 1,001 s on 8 vCPUs (AMD EPYC).", "a stretch of the search for the lowest path, which is many r²SCAN relaxations and elastic bands, in our DFT code, 7 runs (95 atoms): 1,757 to 5,385 s each on 16 vCPUs (AMD EPYC, Intel Xeon).", "a search for single sites' forms with the learned potential PET-MAD-S 1.6, which only proposes structures, 2 runs (95 to 96 atoms): 62 to 129 s each on 4 vCPUs (AMD EPYC).", "r²SCAN relaxations of one site, in our DFT code, 2 runs (95 to 96 atoms): 86 to 971 s each on 8 vCPUs (AMD EPYC)."]}